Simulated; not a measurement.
{"formula": "Sr3Nb2O8", "space_group": "R-3m", "property": "effective masses", "method": {"name": "r²SCAN without spin–orbit coupling or phonons, as the bare bands' conductivity masses, averaged over each edge's carriers at 300 K", "program": "The DFT code and BoltzTraP2 26.3.1", "known_error": "We have no test on bands as narrow as its holes', whose masses depend strongly on the functional, and whose real carriers often hop as small polarons, while in our tests the electrons' masses of 12 semiconductors were 8% off HSE06's."}, "notes": ["A carrier's mass is the harmonic mean over directions.", "The distance to the next band is the least at one k-point, among the states within 0.1 eV of the edge.", "Coordinates of k are in the reciprocal axes of the conventional cell.", "The remaining notes are on the crystal's structure and ground state.", "In a wide-gap oxide of Ti, V, Nb, Ta, Mo or W, the gap in r²SCAN is typically 0 to 15% below the measured edge of absorption, by our tests."], "values": {"electron_mass_mₑ": 0.46, "electron_masses_by_direction_mₑ": {"in the ab plane": 0.42, "along c": 0.57}, "electron_density_of_states_mass_mₑ": 0.46, "effective_density_of_conduction_states_at_300_K_per_cm3": 7.8e+18, "conduction_bottom_at": "Γ", "distance_to_the_next_conduction_band_eV": 0.43, "hole_mass_mₑ": 3.0, "hole_masses_by_direction_mₑ": {"in the ab plane": 2.5, "along c": 4.8}, "hole_density_of_states_mass_mₑ": 9.6, "effective_density_of_valence_states_at_300_K_per_cm3": 7.5e+20, "valence_top_at": "near k = (0.43, 0, 1.4)", "distance_to_the_next_valence_band_eV": 0.02}, "structure": {"cell": {"a": 5.927, "c": 20.098}, "sites": [["Sr", "3a", 0, 0, 0], ["Sr", "6c", 0, 0, 0.1945], ["Nb", "6c", 0, 0, 0.404], ["O", "6c", 0, 0, 0.3131], ["O", "18h", 0.1629, 0.8371, 0.1008]], "relaxed_in": "r²SCAN", "starting_structure": "a calculated one from the Alexandria database"}, "ground_state": {"method": "r²SCAN", "program": "dft", "energy_above_hull_meV_per_atom": 62, "magnetic_order": "none"}, "run_times": {"this_property": ["r²SCAN single point with band energies, 3 runs (13 atoms, 4×4×4 k-mesh): from 6 s (bands at 1 k-point) to 12 s (bands at 63 k-points) on 4 vCPUs (AMD EPYC), summing to 29 s.", "r²SCAN single point with band energies, 4 runs (13 atoms, 4×4×4 k-mesh): from 8 s (bands at 211 k-points) to 14 s (bands at 320 k-points) on 16 vCPUs (AMD EPYC), summing to 39 s.", "BoltzTraP2, band interpolation and Boltzmann transport (13 atoms, 7 bands, 534 irreducible k-points): 17 s on 4 vCPUs (AMD EPYC).", "Together these used 13 vCPU-minutes."]}}